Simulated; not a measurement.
{"formula": "LaNi2RuGa4", "space_group": "R-3m", "property": "Bader charges", "method": {"name": "r²SCAN, with Bader's analysis of the density", "program": "our DFT code", "known_error": "In our tests on over 100 crystals, our DFT code's and VASP's mean charges of an element differed by 0.01 e in the median, and by about 0.3 e at most, in perchlorates, where our DFT code's match a calculation with all the electrons."}, "notes": ["Sites are numbered by element in the order of the structure's list, and are given only where an element's atoms differ by 0.05 e or more.", "A Bader charge is not an oxidation state: in a salt it's usually smaller, and in an alloy it also counts how the atoms share the space.", "Our own script averages the atoms' charges, and gives any maximum of the density on a bond between two like atoms of a non-metal or metalloid to those atoms.", "Electrons between the atoms, as in an electride, count as an atom's unless the density has a maximum there."], "structure": {"cell": {"a": 4.093, "c": 27.396}, "sites": [["La", "3a", 0, 0, 0], ["Ni", "6c", 0, 0, 0.228], ["Ru", "3b", 0, 0, 0.5], ["Ga", "6c", 0, 0, 0.1318], ["Ga", "6c", 0, 0, 0.4074]], "relaxed_in": "r²SCAN", "starting_structure": "a calculated one from the Alexandria database"}, "values": {"mean_charges_e": {"La": 1.43, "Ni": -0.45, "Ru": -0.69, "Ga": 0.04}, "charges_of_unlike_sites_e": {"Ga1": 0.39, "Ga2": -0.31}, "mean_basin_volumes_Å3": {"La": 24.0, "Ni": 14.8, "Ru": 16.2, "Ga": 15.7}}, "ground_state": {"method": "r²SCAN", "program": "our DFT code", "energy_above_hull_meV_per_atom": 67, "magnetic_order": "none"}, "run_times": {"this_property": ["Our DFT code, r²SCAN single point with Bader charges (8 atoms, 722 k-points): 22 s on 4 vCPUs (AMD EPYC)."]}}